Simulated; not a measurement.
{"formula": "K6MgBr8", "space_group": "Fm-3m", "property": "orbital make-up of the electronic states", "method": {"name": "r²SCAN+rVV10, with Löwdin's projections of the states", "program": "our DFT code", "known_error": "In our tests on 61 crystals, our DFT code and VASP agreed within 0.05 eV on a centre and 1 point on a share nine times in ten, but another choice of orbitals often changes a share by 10 to 60% of itself, and typically moves a centre by 0.1 eV, or by 0.3 for an early metal's d and 0.7 for a metal's p."}, "notes": ["Our DFT code projects the states on free atoms' orbitals, made orthogonal by Löwdin's method, and our own script averages over energy, so counts and shares are approximate.", "A shell's centre is the mean energy of the middle 80% of its filled states, over all its element's atoms, and its marks are the means around their 10% and 90% points. Its count includes its share of the bonds, so a formally empty shell has one too.", "Energies are from the valence-band top, and states are counted down to −17 eV. A shell may have gaps between its marks, so its centre is a mean and needn't be a level. Weight in a distant band can pull a mark far out, and the centre too.", "The shares of the highest filled and the lowest empty state are means over any states that are degenerate with them. Those within 0.3 eV can differ, since a flatter band nearby can outweigh that state.", "These states are calculated without spin–orbit coupling, which would split Br 4p.", "The remaining notes are on the crystal's structure and ground state.", "The gap of a halide in r²SCAN+rVV10 is typically 25 to 35% too narrow, by our tests."], "caution": "Some of these results are doubtful; see the notes after them.", "structure": {"cell": {"a": 12.908}, "sites": [["K", "24d", 0, 0.25, 0.25], ["Mg", "4a", 0, 0, 0], ["Br", "8c", 0.25, 0.25, 0.25], ["Br", "24e", 0.2114, 0, 0]], "relaxed_in": "r²SCAN+rVV10", "starting_structure": "a calculated one, made by putting other elements into a structure from the Materials Project or the Crystallography Open Database and relaxing it with the learned potential PET-OMat"}, "values": {"filled_shells": {"K 3p": {"electrons_per_atom": 6.0, "centre_eV": -11.47, "lower_mark_eV": -11.6, "upper_mark_eV": -11.3}, "Br 4p": {"electrons_per_atom": 5.8, "centre_eV": -0.63, "lower_mark_eV": -1.5, "upper_mark_eV": -0.1}}, "shares_within_0.3_eV_of_the_valence_band_top_percent": {"Br 4p": 98, "the rest": 2}, "shares_within_0.3_eV_of_the_conduction_band_bottom_percent": {"Br 4p": 4, "the rest": 96}, "shares_of_the_highest_filled_state_percent": {"Br 4p": 99, "the rest": 1}, "shares_of_the_lowest_empty_state_percent": {"Br 4p": 2, "the rest": 98}}, "ground_state": {"method": "r²SCAN+rVV10", "program": "our DFT code", "energy_above_hull_meV_per_atom": 21, "magnetic_order": "none"}, "notes_on_the_results": {"notes": ["The highest energy at which K 3p holds most of the states is −11.16 eV, and the next band begins 8.75 eV above that.", "The rest of the states lies in shells that aren't named, such as most elements' outer s, or in no orbital, as between the atoms. At the conduction-band bottom it is so large that the named shells are a poor description. Most metals' empty p shells aren't projected on, so their neighbours' counts and shares take in part of that weight."]}, "run_times": {"this_property": ["Our DFT code, r²SCAN+rVV10 single point with density of states (15 atoms, 4×4×4 k-mesh, 8×8×8 k-mesh for the density of states): 24 s on 16 vCPUs (Intel Xeon)."]}}